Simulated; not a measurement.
{"formula": "Y3CTe2", "space_group": "Immm", "property": "Bader charges", "method": {"name": "r²SCAN+rVV10, with Bader's analysis of the density", "program": "our DFT code", "known_error": "In our tests on over 100 crystals, our DFT code's and VASP's mean charges of an element differed by 0.01 e in the median, and by about 0.3 e at most, in perchlorates, where our DFT code's match a calculation with all the electrons."}, "notes": ["Sites are numbered by element in the order of the structure's list, and are given only where an element's atoms differ by 0.05 e or more.", "A Bader charge is not an oxidation state: in a salt it's usually smaller, and in an alloy it also counts how the atoms share the space.", "Our own script averages the atoms' charges, and gives any maximum of the density on a bond between two like atoms of a non-metal or metalloid to those atoms.", "Electrons between the atoms, as in an electride, count as an atom's unless the density has a maximum there.", "The values leave out spin–orbit coupling."], "structure": {"cell": {"a": 3.865, "b": 5.828, "c": 13.121}, "sites": [["Y", "2a", 0, 0, 0], ["Y", "4i", 0, 0, 0.3776], ["C", "2d", 0.5, 0, 0.5], ["Te", "4j", 0.5, 0, 0.1796]], "relaxed_in": "r²SCAN+rVV10", "starting_structure": "a calculated one from the Alexandria database"}, "values": {"mean_charges_e": {"Y": 1.72, "C": -2.34, "Te": -1.42}, "charges_of_unlike_sites_e": {"Y1": 1.68, "Y2": 1.75}, "mean_basin_volumes_Å3": {"Y": 16.1, "C": 24.4, "Te": 37.5}}, "ground_state": {"method": "r²SCAN+rVV10", "program": "our DFT code", "energy_above_hull_meV_per_atom": 70, "magnetic_order": "none"}, "run_times": {"this_property": ["Our DFT code, r²SCAN+rVV10 single point with Bader charges (6 atoms, 648 k-points): 34 s on 4 vCPUs (Intel Xeon)."]}}